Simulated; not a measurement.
{"material": "amorphous SiO₂/largely crystalline HfO₂ with an oxide layer of 50% Al and 50% Mg, at 3.6×10¹⁴ cations/cm²", "family": "thinner and thicker dipole layers between amorphous silica and largely crystalline hafnia", "design": {"dopant": "Mg", "codopant": "Al", "share": 50, "cations": 4}, "added_cations_1e14_per_cm2": {"Al": 1.81, "Mg": 1.81}, "method": "Learned potentials made this structure. NEP89 quenched the two films, and PET-MAD relaxed them, and then, with every mass set to 25 u, melted the middle of the stack at 5000 K, held it at 3200 K for 4.5 ps, cooled it to 1400 K in 9 ps and then to 100 K, and relaxed it. r²SCAN at 500 eV (PAW, Γ point, dipole correction) then relaxed it for up to 12 steps, towards 0.12 eV/Å. Atoms tagged 0 stayed where the potentials put them, and those tagged 2 moved as one body. The undoped stacks' and crystalline oxides' values were calculated beforehand in the DFT code, with the same PAW files. A threshold shift is the vacuum step of a blank, which is the same stack with a layer of HfO₂, less this stack's. The blank's layer has as many cations as this one. What HSE06 adds to the blank is taken from a blank with eight. No cell was tested for whether bonds still join the silica to the hafnia.", "check_against_measurements": "At this dose the method failed its check. With La, Al and Y, mean shifts from the blank were 0.165 V off, where predicting no shift gives 0.166, though the three came out in the measured order. From the stack with no layer, which wasn't the check's zero, they were 0.05 V off. The measured values were interpolated or scaled from other doses, and the other elements and quantities are unchecked at this one. Measured with Al alone, in other stacks: +40 mV for each 10¹⁴/cm² (Suarez-Segovia et al., IEEE Electron Device Letters), and +0.12 V for 0.56 nm of its oxide (Zheng et al., IEEE Transactions on Electron Devices, 2022). Measured with Mg alone, in other stacks: −0.2 V (Ritzenthaler et al., ICICDT 2015) and −0.5 V (Sato et al., VLSI Symposium 2008), both at unknown doses.", "limits": "There is no silicon channel, gate metal or fixed charge, and the layer was put at the interface by hand. The potentials have no explicit long-range electrostatics. PET-MAD's energies favour large dipoles more than r²SCAN's do, so it probably exaggerates differences between layers. The slab's free faces can set its gap. The melt's height is fixed by an assumed volume for each oxide, which the added thickness mostly repeats.", "note": "This is one small glass. Its step scatters from glass to glass by 0.6 to 1.2 V, depending on the layer, so only the mean of many is a prediction. A state's shares are as the DFT code divides it among the atoms, and another division would give other shares.", "zero_of_the_shifts": "The blank only adds HfO₂ to HfO₂, which should shift nothing, yet its vacuum step lies 0.21 ± 0.05 V from that of the stack with no layer, for an unknown cause. So the zero of these shifts is unsure by about that much, and those from the blank were mostly more negative than the measured ones. This layer's mean shift is negative from the blank and positive from the stack with no layer, so the calculation doesn't show which way it moves a threshold.", "threshold_shift_of_all_cells_V": {"mean": -0.054, "standard_error": 0.075, "cells": 126, "mean_from_the_stack_with_no_layer": 0.156}, "r2SCAN": {"vacuum_step_hafnia_less_silica_eV": -1.507, "slab_gap_eV": 3.712, "highest_filled_state_shares": {"Si": 0.04, "O": 0.94, "Hf": 0.0, "Al": 0.0, "Mg": 0.01}, "lowest_empty_state_shares": {"Si": 0.01, "O": 0.43, "Hf": 0.54, "Al": 0.0, "Mg": 0.02}, "threshold_shift_V": 0.186, "largest_force_left_eV_per_angstrom": 0.072, "dopants": {"Al": {"effective_coordination_number": 3.88, "oxygen_bond_angstrom": 1.786, "share_of_its_oxygens_on_Si": 0.75, "share_of_its_oxygens_on_Hf": 0.62}, "Mg": {"effective_coordination_number": 3.19, "oxygen_bond_angstrom": 1.984, "share_of_its_oxygens_on_Si": 0.43, "share_of_its_oxygens_on_Hf": 0.57}}, "Si_O_Si_bridges": 39, "oxygens_on_one_Si": 18, "O_O_bonds": 0}, "structure_from_the_learned_potentials": {"cell_angstrom": [10.5, 10.5, 28.0], "elements": "Si Si O O O O Si Si O Si Si Si O O Si O O O O O Si Si Si O Si Si O O Si Si O Si O O O O O Si Si O O O O O O O O O O O Si O Si O O O Si O O O Si O O O O O O O O Si Si O O O O O Hf Hf Hf O O O Hf O O O O O Hf O Hf O Hf O O O O Hf O O Hf O Hf Hf Hf O O Hf Hf O Hf O O O O O Hf O O O O O Hf Hf Hf O Hf O Hf O O O O O O Hf O O O O O Hf O Hf O Al O O O O Al Mg Mg", "tags": "111011101000100000101010100111110001000011100110010010100101111001100101112111111212122221212121122212221112112222121112212121122211112222221121111111111", "positions_angstrom": [[0.944, 8.953, 12.163], [8.138, 1.042, 9.447], [1.628, 5.877, 10.055], [2.651, 1.291, 7.482], [2.679, 9.073, 15.328], [10.047, 8.369, 11.587], [5.434, 7.132, 15.446], [8.625, 1.405, 6.372], [1.133, 5.269, 12.509], [2.862, 2.906, 7.412], [1.826, 6.92, 8.765], [10.411, 3.842, 6.323], [5.064, 8.414, 14.56], [6.499, 3.457, 7.646], [7.624, 4.631, 7.69], [4.256, 3.054, 6.491], [7.015, 5.874, 6.866], [8.949, 10.359, 5.95], [8.109, 6.916, 12.791], [7.37, 8.236, 5.824], [8.164, 0.535, 12.163], [3.783, 0.12, 7.519], [3.555, 3.639, 10.504], [3.461, 9.398, 6.488], [8.426, 8.17, 11.824], [7.291, 8.768, 9.03], [8.755, 1.414, 8.016], [1.999, 3.38, 11.031], [10.008, 3.699, 15.268], [8.384, 3.957, 10.378], [7.854, 9.493, 12.558], [5.38, 2.086, 12.53], [2.096, 7.242, 5.619], [6.136, 8.044, 8.14], [7.091, 1.838, 5.886], [4.519, 1.064, 13.505], [9.135, 4.276, 7.235], [0.604, 6.722, 6.106], [6.324, 7.329, 6.677], [3.176, 3.6, 8.871], [3.357, 4.691, 13.933], [0.561, 9.468, 13.753], [7.789, 2.517, 9.979], [7.843, 4.937, 9.254], [9.776, 2.42, 5.741], [7.653, 8.003, 10.406], [1.629, 8.395, 9.382], [1.421, 3.504, 6.906], [3.222, 7.095, 7.942], [10.004, 4.178, 10.58], [3.409, 7.758, 6.464], [8.639, 8.682, 8.071], [0.992, 4.634, 10.991], [4.869, 7.239, 5.955], [3.872, 8.2, 10.855], [10.0, 7.893, 5.841], [8.78, 8.806, 6.423], [1.871, 9.944, 11.274], [7.026, 10.352, 9.278], [7.629, 4.301, 11.724], [1.789, 4.935, 13.963], [5.808, 3.394, 13.494], [4.108, 5.035, 10.993], [5.224, 0.85, 7.295], [3.758, 9.966, 8.98], [9.166, 1.166, 13.231], [4.51, 2.465, 11.197], [0.204, 5.249, 5.486], [0.657, 6.54, 7.724], [2.888, 9.183, 10.126], [5.748, 2.313, 6.774], [8.977, 0.493, 10.731], [4.641, 3.112, 16.118], [7.271, 3.908, 16.528], [7.929, 2.53, 22.509], [9.627, 2.199, 15.632], [7.489, 5.16, 13.383], [6.351, 2.236, 16.942], [7.727, 4.486, 18.356], [6.742, 1.309, 12.132], [2.248, 4.44, 17.286], [2.679, 6.034, 22.502], [10.142, 7.722, 18.456], [10.37, 2.532, 22.452], [0.989, 9.519, 18.915], [7.931, 6.028, 22.504], [2.672, 9.533, 22.506], [10.324, 7.785, 20.495], [9.075, 7.781, 22.081], [5.866, 5.765, 14.62], [6.488, 9.529, 20.981], [6.407, 2.829, 18.782], [9.076, 0.778, 22.084], [0.848, 7.904, 16.744], [7.601, 4.276, 20.692], [6.455, 7.72, 16.603], [8.587, 9.536, 15.415], [3.822, 0.781, 22.082], [5.074, 0.78, 20.497], [7.604, 0.777, 20.696], [2.346, 6.399, 17.003], [5.075, 7.779, 20.495], [3.822, 7.782, 22.079], [3.825, 4.282, 22.083], [9.88, 1.024, 18.363], [8.994, 9.326, 18.275], [10.137, 4.623, 16.579], [1.239, 6.034, 20.976], [7.425, 9.62, 17.014], [9.039, 4.454, 14.236], [6.489, 6.028, 20.98], [7.602, 7.781, 20.694], [5.074, 4.28, 20.498], [10.326, 0.781, 20.496], [3.296, 8.099, 17.981], [10.371, 6.033, 22.449], [5.235, 7.609, 18.397], [8.007, 1.012, 17.454], [1.16, 2.358, 18.654], [2.352, 7.785, 20.687], [2.354, 0.784, 20.69], [9.198, 3.007, 18.558], [6.488, 2.527, 20.982], [4.362, 10.302, 14.991], [1.236, 9.534, 20.976], [0.444, 0.317, 16.716], [2.075, 9.675, 17.241], [10.366, 9.534, 22.451], [1.239, 2.533, 20.978], [2.677, 2.533, 22.507], [1.027, 3.673, 14.617], [4.317, 6.436, 16.445], [1.215, 6.195, 18.792], [9.125, 5.976, 18.51], [5.113, 9.529, 22.449], [9.076, 4.278, 22.079], [5.119, 2.529, 22.455], [5.121, 6.033, 22.455], [7.924, 9.53, 22.514], [2.353, 4.283, 20.692], [6.328, 5.97, 18.847], [0.384, 4.255, 18.355], [10.325, 4.279, 20.493], [9.869, 0.332, 14.87], [6.219, 9.276, 18.716], [1.554, 8.046, 14.472], [1.646, 6.298, 14.955], [3.315, 0.672, 16.665], [5.954, 0.312, 16.073], [1.914, 7.753, 12.752], [4.806, 4.19, 14.725], [3.226, 6.604, 11.583], [2.926, 2.606, 17.088]]}, "structure_after_r2SCAN": {"cell_angstrom": [10.5, 10.5, 28.0], "elements": "Si Si O O O O Si Si O Si Si Si O O Si O O O O O Si Si Si O Si Si O O Si Si O Si O O O O O Si Si O O O O O O O O O O O Si O Si O O O Si O O O Si O O O O O O O O Si Si O O O O O Hf Hf Hf O O O Hf O O O O O Hf O Hf O Hf O O O O Hf O O Hf O Hf Hf Hf O O Hf Hf O Hf O O O O O Hf O O O O O Hf Hf Hf O Hf O Hf O O O O O O Hf O O O O O Hf O Hf O Al O O O O Al Mg Mg", "tags": "111011101000100000101010100111110001000011100110010010100101111001100101112111111212122221212121122212221112112222121112212121122211112222221121111111111", "positions_angstrom": [[0.901, 9.02, 12.148], [8.128, 1.051, 9.45], [1.599, 5.892, 10.052], [2.651, 1.291, 7.482], [2.613, 9.172, 15.331], [10.006, 8.41, 11.596], [5.385, 7.225, 15.467], [8.625, 1.405, 6.372], [1.101, 5.337, 12.508], [2.862, 2.906, 7.412], [1.826, 6.92, 8.765], [10.411, 3.842, 6.323], [5.005, 8.509, 14.588], [6.499, 3.457, 7.646], [7.624, 4.631, 7.69], [4.256, 3.054, 6.491], [7.015, 5.874, 6.866], [8.949, 10.359, 5.95], [8.062, 6.949, 12.791], [7.37, 8.236, 5.824], [8.104, 0.58, 12.176], [3.783, 0.12, 7.519], [3.525, 3.682, 10.505], [3.461, 9.398, 6.488], [8.388, 8.206, 11.83], [7.291, 8.768, 9.03], [8.755, 1.414, 8.016], [1.972, 3.421, 11.038], [9.942, 3.792, 15.278], [8.356, 3.968, 10.398], [7.803, 9.53, 12.556], [5.33, 2.158, 12.551], [2.096, 7.242, 5.619], [6.136, 8.044, 8.14], [7.091, 1.838, 5.886], [4.447, 1.17, 13.539], [9.135, 4.276, 7.235], [0.604, 6.722, 6.106], [6.324, 7.329, 6.677], [3.176, 3.6, 8.871], [3.302, 4.798, 13.957], [0.519, 9.564, 13.73], [7.775, 2.527, 9.984], [7.843, 4.937, 9.254], [9.776, 2.42, 5.741], [7.638, 8.01, 10.408], [1.63, 8.394, 9.381], [1.421, 3.504, 6.906], [3.222, 7.095, 7.942], [9.969, 4.196, 10.625], [3.409, 7.758, 6.464], [8.639, 8.682, 8.071], [0.962, 4.671, 11.004], [4.869, 7.239, 5.955], [3.85, 8.253, 10.898], [10.0, 7.893, 5.841], [8.78, 8.806, 6.423], [1.826, 9.991, 11.234], [7.026, 10.352, 9.278], [7.566, 4.328, 11.721], [1.731, 5.036, 13.978], [5.75, 3.475, 13.513], [4.071, 5.082, 10.987], [5.224, 0.85, 7.295], [3.758, 9.966, 8.98], [9.092, 1.238, 13.243], [4.48, 2.519, 11.21], [0.204, 5.249, 5.486], [0.657, 6.54, 7.724], [2.87, 9.206, 10.128], [5.748, 2.313, 6.774], [8.944, 0.519, 10.756], [4.575, 3.22, 16.136], [7.211, 4.014, 16.554], [7.874, 2.667, 22.524], [9.579, 2.287, 15.644], [7.414, 5.204, 13.375], [6.29, 2.35, 16.971], [7.669, 4.609, 18.377], [6.679, 1.353, 12.166], [2.176, 4.559, 17.288], [2.624, 6.172, 22.518], [10.089, 7.841, 18.474], [10.316, 2.67, 22.467], [0.938, 9.655, 18.929], [7.876, 6.166, 22.519], [2.617, 9.671, 22.521], [10.27, 7.923, 20.51], [9.02, 7.919, 22.097], [5.816, 5.858, 14.636], [6.434, 9.667, 20.996], [6.353, 2.954, 18.802], [9.021, 0.916, 22.099], [0.796, 8.013, 16.761], [7.547, 4.414, 20.707], [6.404, 7.825, 16.621], [8.539, 9.656, 15.431], [3.768, 0.918, 22.097], [5.02, 0.917, 20.512], [7.549, 0.915, 20.711], [2.289, 6.514, 17.006], [5.02, 7.916, 20.51], [3.768, 7.92, 22.094], [3.77, 4.419, 22.098], [9.831, 1.14, 18.368], [8.938, 9.44, 18.285], [10.057, 4.726, 16.586], [1.184, 6.172, 20.991], [7.369, 9.743, 17.026], [8.957, 4.518, 14.241], [6.434, 6.166, 20.996], [7.548, 7.918, 20.709], [5.02, 4.417, 20.514], [10.271, 0.918, 20.511], [3.249, 8.219, 17.994], [10.317, 6.171, 22.464], [5.183, 7.737, 18.418], [7.945, 1.133, 17.481], [1.102, 2.478, 18.654], [2.298, 7.922, 20.702], [2.299, 0.921, 20.705], [9.144, 3.128, 18.584], [6.433, 2.664, 20.997], [4.305, 10.399, 15.01], [1.181, 9.672, 20.992], [0.39, 0.414, 16.717], [2.019, 9.781, 17.249], [10.312, 9.672, 22.466], [1.185, 2.67, 20.994], [2.623, 2.671, 22.522], [0.963, 3.778, 14.632], [4.257, 6.533, 16.453], [1.163, 6.322, 18.807], [9.08, 6.095, 18.529], [5.059, 9.667, 22.464], [9.021, 4.416, 22.094], [5.065, 2.667, 22.47], [5.066, 6.171, 22.47], [7.869, 9.667, 22.529], [2.299, 4.42, 20.707], [6.282, 6.105, 18.869], [0.319, 4.382, 18.361], [10.271, 4.416, 20.508], [9.833, 0.425, 14.869], [6.168, 9.396, 18.731], [1.504, 8.147, 14.46], [1.573, 6.404, 14.955], [3.249, 0.779, 16.658], [5.888, 0.412, 16.098], [1.871, 7.829, 12.752], [4.749, 4.288, 14.742], [3.204, 6.646, 11.603], [2.842, 2.723, 17.075]]}, "run_times": ["melt and quench of 2 cells with the learned potential PET-MAD, 64 runs (153 atoms): 1,910 to 5,342 s each on 4 vCPUs (AMD EPYC, Intel Xeon).", "r²SCAN relaxation, 128 runs (153 atoms): 105 to 599 s each on 16 vCPUs (AMD EPYC, Intel Xeon).", "HSE06 single point, 3 runs (153 atoms): 315 to 392 s each on 16 vCPUs (AMD EPYC)."]}